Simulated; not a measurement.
{"formula": "HfCo4B", "space_group": "P6/mmm", "property": "relaxed structure and formation energy", "method": {"name": "r²SCAN", "program": "dft", "known_error": "On magnetic metals in our tests, it missed measured formation enthalpies by 0.08 eV per atom and volumes by 2% on average. Its competing phases and elements may have used any of our builds. Put on one zero, their energies agreed within 0.13 meV per atom in nine of ten, but about one magnetic run in fifty ended in another state."}, "notes": ["A learned potential took the relaxation's first steps, and DFT finished it. No distortion of lower symmetry was looked for, except any that an order of spins or orbitals brings, so the crystal may be unstable against one.", "The values with spin–orbit coupling rest on a further run, with no atom moved and the spins started along c. All the others leave it out.", "The hull is built from a list of measured and predicted phases of these elements, in the same method. Most of those were relaxed by a learned potential and then loosely by DFT, which in a few left the potential's cell as it was.", "In our tests the cohesive energies of 22 transition metals missed by 0.4 eV per atom on average, and a compound carries its elements' errors in proportion.", "The states at the Fermi level are averaged over about 0.1 eV.", "A label such as Hf1 counts that element's sites, in the structure's order.", "The formation energy is relative to hcp Hf, ferromagnetic fcc Co (lower in r²SCAN than its usual form) and α-rhombohedral B.", "Our list of phases has no other structure of this formula, so none was compared.", "r²SCAN puts the magnetic metals Cr, Fe and Co too low in energy beside many of their compounds, so one that has been made can seem unstable, most of all where that element is among its competing phases. In our tests, the formation energies of CoSb, Co₂P, Zr₂Co, HfCo₂, FeGe, FeSi and Cr₃Si lay about 0.1 to 0.2 eV per atom above measured ones, but those of Pt's alloys with Cr or Fe (CrPt₃, FePt, FePt₃ and Fe₃Pt) lay about as far below.", "r²SCAN can give a metal moments that are too large, or that the real one lacks, and can choose the wrong order."], "caution": "Some of these results are doubtful; see the notes after them.", "structure": {"cell": {"a": 4.819, "c": 6.796}, "sites": [["Hf", "1a", 0, 0, 0], ["Hf", "1b", 0, 0, 0.5], ["Co", "2c", "1/3", "2/3", 0], ["Co", "6i", 0.5, 0, 0.2844], ["B", "2d", "1/3", "2/3", 0.5]], "relaxed_in": "r²SCAN", "before_relaxation": {"source": "a calculated one from the Alexandria database", "space_group": "P6/mmm", "cell": {"a": 4.817, "c": 6.858}, "sites": [["Hf", "1a", 0, 0, 0], ["Hf", "1b", 0, 0, 0.5], ["Co", "2c", "1/3", "2/3", 0], ["Co", "6i", 0.5, 0, 0.2857], ["B", "2d", "1/3", "2/3", 0.5]]}}, "values": {"formation_energy_eV_per_atom": -0.225, "energy_above_hull_meV_per_atom": 127, "cohesive_energy_eV_per_atom": 5.47, "band_gap_eV": 0.0, "states_at_fermi_level_per_eV_per_atom": 0.96, "unenhanced_sommerfeld_coefficient_mJ_per_K2_per_mol_of_atoms": 2.27, "density_g_per_cm3": 10.33, "volume_Å3_per_atom": 11.39, "magnetic_order": "antiferromagnetic", "kind_of_order_is_decided_in_this_method": true, "net_moment_μB_per_formula_unit": 0.0, "formation_energy_with_spin_orbit_eV_per_atom": -0.226, "band_gap_with_spin_orbit_eV": 0.0, "states_at_fermi_level_with_spin_orbit_per_eV_per_atom": 0.98, "dimensions_of_bonding": 3, "is_polar": false, "nearest_neighbours_Å": {"Co–B": 2.02, "Co–Co": 2.38, "Hf–B": 2.78, "Hf–Co": 2.78}, "neighbours": {"Hf1": "18 Co (6 at 2.78 and 12 at 3.09 Å) and 2 Hf at 3.40 Å", "Hf2": "6 B at 2.78 Å, 12 Co at 2.82 Å and 2 Hf at 3.40 Å", "Co1": "9 Co (6 at 2.38 and 3 at 2.78 Å) and 3 Hf at 2.78 Å", "Co2": "2 B at 2.02 Å (87° apart), 6 Co (2 at 2.38 and 4 at 2.41 Å) and 4 Hf (2 at 2.82 and 2 at 3.09 Å) [1 more Co at 2.93 Å]", "B": "6 Co at 2.02 Å and 3 Hf at 2.78 Å [BCo₆Hf₃ tricapped trigonal prism]"}, "lowest_mixture_of_other_formulas": [{"formula": "Hf6Co23", "space_group": "Fm-3m", "share_of_atoms": 0.403, "formation_energy_eV_per_atom": -0.211, "structure_is_from": "the Materials Project"}, {"formula": "Co", "share_of_atoms": 0.347}, {"formula": "HfB2", "space_group": "P6/mmm", "share_of_atoms": 0.25, "formation_energy_eV_per_atom": -1.07, "structure_is_from": "the Materials Project"}], "energy_above_that_mixture_meV_per_atom": 127}, "notes_on_the_results": {"notes": ["In its magnetic order, a distortion shifts atoms by up to 0.06 Å, which is averaged out in the structure that is given."]}, "run_times": {"relaxation_and_ground_state": ["The learned potential PET-OMat, first guess at the structure, which DFT may not use (12 atoms): 7 s on 4 vCPUs (AMD EPYC).", "r²SCAN single point, 3 runs (12 atoms, spin-polarised): from 45 s (100 k-points) to 1.9 min (8×8×8 k-mesh, light settings) on 4 vCPUs (Intel Xeon), summing to 3.5 min.", "r²SCAN single point, 8 runs (spin-polarised): from 35 s (12 atoms, 800 k-points) to 7.0 min (12 atoms, 384 k-points, light settings) on 16 vCPUs (Intel Xeon), summing to 25 min.", "r²SCAN single point (48 atoms, 128 k-points, spin-polarised, light settings): 15 min on 32 vCPUs (Intel Xeon).", "r²SCAN relaxation, 2 runs (12 atoms, 384 k-points, spin-polarised): 28 s (2 steps) and 2.2 min (7 steps) on 16 vCPUs.", "r²SCAN single point, 2 runs (12 atoms, 384 k-points, light settings): 13 s and 37 s (spin-polarised) on 4 vCPUs (Intel Xeon).", "r²SCAN single point, 19 runs (spin-polarised): from 14 s (24 atoms, 192 k-points, light settings) to 3.5 min (12 atoms, 384 k-points, light settings) on 16 vCPUs, summing to 17 min.", "r²SCAN single point, with its SCF unconverged, 3 runs (12 atoms, 384 k-points, spin-polarised, light settings): 3.8 to 12 min each on 4 vCPUs (Intel Xeon), summing to 23 min.", "r²SCAN single point, with its SCF unconverged (48 atoms, 128 k-points, spin-polarised, light settings): 3.6 min on 16 vCPUs (AMD EPYC).", "r²SCAN relaxation, 3 runs (spin-polarised): from 28 s (12 atoms, 384 k-points, 5 steps) to 3.6 min (48 atoms, 128 k-points, 6 steps) on 16 vCPUs (Intel Xeon), summing to 6.3 min.", "r²SCAN single point with band energies (48 atoms, 200 k-points, bands at 66 k-points, spin-polarised): 3.7 min on 16 vCPUs (Intel Xeon).", "r²SCAN single point with density of states (48 atoms, 72 k-points, 576-point k-mesh for the density of states, spin-polarised): 1.8 min on 16 vCPUs (Intel Xeon).", "r²SCAN+SOC single point with density of states (48 atoms, 72 k-points, 576-point k-mesh for the density of states): 9.3 min on 16 vCPUs (Intel Xeon).", "Together these used 29 vCPU-hours."]}}